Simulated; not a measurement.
{"defect": "a dangling bond on Si, backed by two Si and one Ge (a centre of the Pb family)", "passivant": "Cl", "place": "0.9 Å into the Si₀.₇₅Ge₀.₂₅ from interface 1, strained Si₀.₇₅Ge₀.₂₅(001) under SiO₂", "stack": "SiO₂ on strained Si₀.₇₅Ge₀.₂₅(001)", "series": ["one dangling bond's passivants (at H106, a dangling bond on Si, backed by two Si and one Ge (a centre of the Pb family)) in a stack of SiO₂ on strained Si₀.₇₅Ge₀.₂₅(001), by the passivant", "Cl on the dangling bonds in a stack of SiO₂ on strained Si₀.₇₅Ge₀.₂₅(001)", "Cl, at the dangling bond that H106 leaves in a stack of SiO₂ on Si(001) (model 3), and in stacks of the same bonding, by the channel's share of Ge"], "model": "The clean cell has 208 atoms and is 10.9 × 10.9 Å in the plane. It repeats 18 Å of Si₀.₇₅Ge₀.₂₅ and 12 Å of amorphous SiO₂, with no vacuum. In the plane the Si₀.₇₅Ge₀.₂₅ has r²SCAN's lattice constant of Si (a = 5.444 Å). The alloy is ordered, but its atoms that bond to the film's anions are all Si, and so are those that bear H. Its band edges are those of a 16-atom cell of another order, which in r²SCAN lay within 0.06 eV (about 10% of the gap) of the mean of six random 64-atom ones. The film is one small, fully bonded network of about 2.2 g/cm³, which stands in for the glass. The channel's atoms with one, two and three bonds to O number 2, 5 and 2 at interface 1, and 2, 5 and 0 at interface 2. The cell has the bonds of a model of SiO₂ on Si(001). That is one of 48 networks that were annealed by switching bonds under a model of springs, with six H atoms on chosen sorts of site. The learned potential PET-MAD relaxed the lowest, and r²SCAN chose among eight for a low energy, a clean gap, a small field in the channel and a usual density. The cell was aged until 47 anneals and pushes with PET-MAD proposed nothing that r²SCAN put 0.01 eV lower. r²SCAN then relaxed its atoms and its period. A real interface has many local structures, and this is only one. The disorder of so small a cell leaves a built-in field of about 0.5 V/nm in the film, in HSE06, which shifts its levels with depth. The alloy's order has two planes of pure Si and two of half Ge in turn, which a trend with depth will follow. The three planes beside interface 2 have no Ge.", "method": "Plane-wave PAW DFT in our DFT code, with waves that fade out about a cutoff of 510 eV and end at 561, the one k-point (¼, ¼, ¼) and 0.01 eV of Gaussian smearing. The meta-GGA r²SCAN and the screened hybrid HSE06 each relaxed all the atoms, at a fixed lattice. The learned potential PET-MAD, which knows no charge, relaxed 10 starts of the bare defect and 40 with the passivant, and proposed their forms. Rough neutral single points, and then the relaxed states' orbitals, suggested which charges could be stable with the Fermi level between about -1.6 and 2.5 eV on HSE06's scale below. No charge past ±4 was tried, nor past ±2 in a cell that differs from the clean one only by an O atom or an added H. r²SCAN relaxed the likeliest forms, and any that were built by rule, with the charge +1, 0 or −1 when bare and 0 with the passivant. In each charge that the passivated one held, it also relaxed any new form among the lowest two that another learned potential found from those forms and 32 or more distortions. For the passivated defect that search had two rounds, whose starts and forms are counted together, repeats included. The second had more and other distortions, and handed up to twice as many forms to r²SCAN. HSE06 relaxed the lowest of them, and further starts. Each charge's lowest state was then solved again with a free spin and a search for lower electronic states. A charge counts only if it stays at the defect, and its periodic images are removed by this study's own solution of Komsa and Pasquarello's model for layered dielectrics. The single points are only of the charges that HSE06 holds. So small a cell can't show a shallow level. A layer's band edges are calculated apart, in the same functional on a k-mesh, and lined up by the potential at its inner atoms. They are the bulk material's, and lack a thin layer's confinement, though a monolayer's are those of the lone sheet. A crystal's have r²SCAN's shift from spin–orbit coupling, which nothing else has, and a glass's lie in the tails of its bands. No energy has vibrations or temperature.", "known_errors": "Against 10 measured activation energies of H₂'s reaction with dangling bonds and of the H's loss, with zero-point terms, HSE06 was 0.35 eV off on average (16% of their size). That missed our marks, but beat predicting no change between like cases. The others' mean misses were: HISS 0.36 eV (17%), r²SCAN 0.39 eV (18%). At the Si and Ge of a channel, its barriers counted from H₂ in the gas were on average 0.33 eV too low (21%), and its energies to free an H atom 0.48 eV too high (18%). Some of the measured barriers count from H₂ dissolved in the oxide, which could move that first error by 0.1 eV (6%) either way. Those are all in Si, SiGe, SiC or SiO₂, and no other material's, passivant's or step's energy was checked. r²SCAN's anharmonic X–H stretches were on average 2.6% from 12 measured ones, some of them on free surfaces. That failed our check, as it did no better between like cases than predicting no change. Against 10 measured levels of dangling bonds at Si and SiC under SiO₂, HSE06 was 0.58 eV off on average (28% of the gap). That failed our check, as it did no better between like cases than predicting no change. On Si its +1/0 levels were on average 0.31 eV too low (28%), and its 0/−1 levels 0.13 eV too high (12%). On SiC those of a C adatom over a second-layer C, which may not be the measured centre, were 2.01 eV too high (62%). Against 46 measured levels of main-group defects in bulk crystals, placed in the middle of such stacks' channels, HSE06 gave a value for 43, and was 0.13 eV off on average (7% of the gap). That missed our marks, but beat predicting no change between like cases. Against 24 measured levels of transition metals placed likewise, HSE06 was 0.18 eV off on average (13% of the gap). That passed our check. Against 9 measured levels in insulators, which are less surely assigned, HSE06 gave a value for 7, and was 0.54 eV off on average (8% of the insulator's calculated gap), mostly too low. That missed our marks, but beat predicting no change between like cases. Against 36 measured valence offsets at insulators, HSE06 was 0.73 eV off on average (36% of their size), mostly too low. That missed our marks, but beat predicting no change between like cases. HSE06's isotropic hyperfine couplings were a median of 22% from 9 measured ones. That missed our marks, but beat predicting no change between like cases. A 4×4 k-mesh moved r²SCAN's formation energies of seven defects by up to 0.03 eV (about 1%) in a stack on Si that is 12 Å wide, and a Si vacancy's by 0.18 eV (about 5%) in one of 11 Å. The search for forms had one round unless the method says two, and it can miss a lower one, above all in a glass. After one round, a harder search put some charge over 0.1 eV lower in r²SCAN in 18 of 70 random defects, by 0.55 eV on average (19% of those formation energies) and up to 1.3. After two, a third round did so in 8 of 50 others, by 0.47 eV on average (23% of those formation energies) and up to 1.0. A state with fewer than two unpaired electrons had our DFT code's light search for lower electronic states, and its standard one lowered none of 180 such states. In 139 defects, VASP's r²SCAN levels on the same structures differed by 0.02 eV on average (0.8% of the first layer's HSE06 gap). In 73 cases drawn at random, a wider search from another seed found a passivated form over 0.1 eV lower in r²SCAN for 21, by up to 3.44 eV (74% of its binding energy). In 69 cases, VASP's r²SCAN binding energy on the same structures differed by 0.03 eV on average (0.5%).", "notes": ["The stack was built round an H atom at this site, so a larger passivant may have less room than one that was there as the insulator grew.", "In each charge the search preferred forms in which the passivant stays as a cap on that atom. One with other bonds can be lower.", "Bare: At a level outside the gap of Si₀.₇₅Ge₀.₂₅, one of the two charges would in time give its carrier to those bands. It stays at the defect here, since this thin cell's gap is wider or its own atoms hold it.", "With the passivant: No other charge was run, as no form had an orbital at the defect that could take one in that range. This cell can't show a shallow level."], "conventions": "Edges, levels and orbitals count from each functional's own valence edge of Si₀.₇₅Ge₀.₂₅, where that layer comes nearest to the bare defect. A built-in field makes that edge vary with depth, which moves any energy that changes the charge. A binding energy is what it takes to remove the passivant, and a reaction energy is negative where passivation gives energy off. An energy at an edge or at mid-gap has the Fermi level there in Si₀.₇₅Ge₀.₂₅, and each defect in its lowest held charge. Atoms keep their numbers in the clean stack, added ones follow those, and z runs across the layers. Each near atom is at its periodic image nearest the defect, so a bond may cross the cell's edge. An IAO charge is an atom's charge in our DFT code's intrinsic atomic orbitals.", "band_edges_eV": {"HSE06": {"Si₀.₇₅Ge₀.₂₅": {"valence": 0.0, "conduction": 0.91}, "amorphous SiO₂": {"valence": -3.75, "conduction": 3.73}}, "HISS": {"Si₀.₇₅Ge₀.₂₅": {"valence": 0.0, "conduction": 1.17}, "amorphous SiO₂": {"valence": -4.27, "conduction": 4.28}}, "TASK": {"Si₀.₇₅Ge₀.₂₅": {"valence": 0.0, "conduction": 0.84}, "amorphous SiO₂": {"valence": -3.57, "conduction": 4.93}}, "r²SCAN": {"Si₀.₇₅Ge₀.₂₅": {"valence": 0.0, "conduction": 0.57}, "amorphous SiO₂": {"valence": -3.15, "conduction": 3.22}}, "G₀W₀ from HSE06, in the bulk crystal, on HSE06's scale, with no like correction to the defect's levels": {"known_error": "G₀W₀'s edges aren't shown to be better than the hybrids'. It has no vertex terms or vibrations, its gap of Si is 1.41 eV, or 26% over the 1.12 measured at room temperature, and a start from r²SCAN made seven crystals' gaps 6 to 15% narrower.", "Si₀.₇₅Ge₀.₂₅": {"valence": -0.55, "conduction": 0.63}}}, "binding_energy_eV": {"against a free Cl atom": {"with both in charge 0": {"HSE06": 3.81, "HISS": 3.87, "r²SCAN": 3.97}, "at the valence edge": {"HSE06": 3.81, "HISS": 3.87, "r²SCAN": 3.97}, "at mid-gap": {"HSE06": 3.81, "HISS": 3.87, "r²SCAN": 3.97}, "at the conduction edge": {"HSE06": 3.46, "HISS": 3.58, "r²SCAN": 3.73}}}, "reaction_energy_at_mid-gap_eV": {"exchanging atoms with Cl₂ molecules": {"HSE06": -2.51, "HISS": -2.66, "r²SCAN": -2.67}, "from HCl, giving off 1/2 H₂": {"HSE06": -1.53, "HISS": -1.64, "r²SCAN": -1.7}}, "effect on the gap of Si₀.₇₅Ge₀.₂₅": {"bare, it has a deep level in the gap; with the passivant, it is neutral across the gap": ["HSE06", "HISS", "r²SCAN"]}, "lowest_held_charges_as_the_Fermi_level_rises_through_that_gap": {"bare": {"HSE06": ["0", "−1"], "HISS": ["0", "−1"], "TASK": ["0", "−1"], "r²SCAN": ["0", "−1"]}, "passivated": {"HSE06": ["0"], "HISS": ["0"], "r²SCAN": ["0"]}}, "charge_transition_levels_eV": {"bare": {"+1/0": {"HSE06": -0.21, "HISS": -0.15, "TASK": -0.48, "r²SCAN": -0.28}, "0/−1": {"HSE06": 0.56, "HISS": 0.89, "TASK": 0.33, "r²SCAN": 0.33}}, "passivated": "No deep level was found."}, "agreement_of_the_functionals": {"spread_of_the_binding_energy_at_mid-gap": "0.16 eV, or 4% of HSE06's binding energy", "all_give_the_reaction_with_the_elements_one_sign": true, "all_give_one_effect_on_the_gap": true}, "bare_at_mid-gap_in_HSE06": [{"charge": "0", "net_spin_moment_mu_B": 1, "atoms": [{"atom": "Si100", "bonds_angstrom": {"Si105": 2.298, "Si92": 2.308, "Ge93": 2.385}, "bond_angles_degrees": [100.2, 113.1, 114.7], "iao_charge": -0.05, "iao_charge_in_the_clean_stack": 0.06}], "largest_move_of_a_host_atom_angstrom": {"within 5 Å": 0.05, "beyond": 0.02}, "hirshfeld_spins": {"Si100": 0.57}, "hyperfine_couplings_MHz": [{"atom": "Si100", "isotope": "Si-29", "isotropic": -293.4, "principal_values": [-430.7, -225.6, -224.0]}, {"atom": "Si84", "isotope": "Si-29", "isotropic": -26.8, "principal_values": [-37.5, -21.8, -21.2]}, {"atom": "Si105", "isotope": "Si-29", "isotropic": 18.1, "principal_values": [7.5, 22.1, 24.6]}, {"atom": "Ge103", "isotope": "Ge-73", "isotropic": -15.3, "principal_values": [-20.8, -12.8, -12.3]}], "localised_orbitals": [{"eV": 0.99, "spin": "down", "filling": 0.0, "share_on_the_near_atoms": 0.78, "largest_shares": {"Si100": 0.43}}], "included_correction_for_periodic_images_eV": 0.0}], "passivated_in_HSE06": [{"charge": "0", "net_spin_moment_mu_B": 0, "atoms": [{"atom": "Cl209", "bonds_angstrom": {"Si100": 2.072}, "iao_charge": -0.27}, {"atom": "Si100", "bonds_angstrom": {"Cl209": 2.072, "Si105": 2.293, "Si92": 2.317, "Ge93": 2.401}, "bond_angles_degrees": [98.9, 101.8, 110.4, 112.5, 114.0, 118.5], "iao_charge": 0.27, "iao_charge_in_the_clean_stack": 0.06}], "new_bonds_angstrom": {"Si100–Cl209": 2.07}, "largest_move_of_a_host_atom_angstrom": {"within 5 Å": 0.14, "beyond": 0.09}, "included_correction_for_periodic_images_eV": 0.0, "near_atoms_angstrom": {"Si100": [0.62, -0.5, -0.66], "Cl209": [-0.62, 0.5, 0.66], "Si105": [2.02, -1.5, 0.87], "Si92": [-0.62, -1.85, -2.07], "Ge93": [2.14, 0.92, -1.85], "O174": [2.54, -0.17, 1.7], "O107": [-2.42, 1.86, -1.48], "O200": [1.41, -2.51, 2.01], "O190": [-2.33, -2.8, 0.66], "O108": [-1.17, 3.58, -0.33], "Si99": [-1.61, -3.43, -0.65], "O172": [1.23, 1.67, 3.25], "Si135": [2.21, 0.4, 3.18], "Si97": [-2.68, 2.96, -0.33], "Si82": [0.74, 2.32, -3.19], "O197": [-3.22, 2.2, 1.0], "O192": [-2.76, 0.84, 3.18], "Si84": [0.85, -3.12, -3.4], "Si138": [-3.44, 2.19, 2.59]}}], "higher_forms_with_the_passivant": {"charge 0": {"r²SCAN": [{"eV_higher": 0.81, "net_spin_moment_mu_B": 0, "new_bonds_angstrom": {"Si86–O107": 1.63, "Si89–Si97": 2.33, "Si100–Cl209": 2.1}, "broken_bonds_angstrom": {"Si86–Si89": 3.14, "Si97–O107": 3.17}}]}}, "run_times": ["r²SCAN relaxation in our DFT code, 5 runs (207 to 208 atoms): 37 to 109 s each on 16 vCPUs (AMD EPYC).", "search of the defect's forms with the learned potential PET-MAD, 3 runs (207 to 208 atoms): 110 to 237 s each on 16 vCPUs (AMD EPYC).", "r²SCAN single point with a search for lower states in our DFT code, 4 runs (207 to 208 atoms): 87 to 319 s each on 16 vCPUs (AMD EPYC).", "r²SCAN rough single points on the proposed forms in our DFT code, 2 runs (207 to 208 atoms): 15 to 85 s each on 16 vCPUs (AMD EPYC, Intel Xeon 6975P-C).", "HSE06 relaxation in our DFT code, 4 runs (207 to 208 atoms): 195 to 401 s each on 16 vCPUs (AMD EPYC).", "HSE06 single point with a search for lower states in our DFT code, 2 runs (208 atoms): 30 to 34 s each on one H100.", "HSE06 single point with a search for lower states in our DFT code, 3 runs (207 atoms): 27 to 33 s each on one H200.", "HISS single point with a search for lower states in our DFT code, 4 runs (207 to 208 atoms): 46 to 58 s each on one H200.", "TASK single point with a search for lower states in our DFT code, 4 runs (207 to 208 atoms): 86 to 239 s each on 16 vCPUs (AMD EPYC).", "r²SCAN relaxation in our DFT code, 3 runs (208 atoms): 11 to 12 s each on one H100.", "relaxations with a learned potential, and not DFT, 2 runs (208 atoms): 4 to 10 s each on one shared H100.", "r²SCAN single point with a search for lower states in our DFT code (208 atoms): 12 s on one H100.", "HSE06 relaxation in our DFT code (208 atoms): 14 s on one H100.", "HISS single point with a search for lower states in our DFT code (208 atoms): 48 s on one H100."]}